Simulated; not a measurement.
{"formula": "NbW5Mo4", "space_group": "P4/mmm", "property": "Bader charges", "method": {"name": "r²SCAN, with Bader's analysis of the density", "program": "our DFT code", "known_error": "In our tests on over 100 crystals, our DFT code's and VASP's mean charges of an element differed by 0.01 e in the median, and by about 0.3 e at most, in perchlorates, where our DFT code's match a calculation with all the electrons."}, "notes": ["Sites are numbered by element in the order of the structure's list, and are given only where an element's atoms differ by 0.05 e or more.", "A Bader charge is not an oxidation state: in a salt it's usually smaller, and in an alloy it also counts how the atoms share the space.", "Our own script averages the atoms' charges, and gives any maximum of the density on a bond between two like atoms of a non-metal or metalloid to those atoms.", "Electrons between the atoms, as in an electride, count as an atom's unless the density has a maximum there.", "The values leave out spin–orbit coupling."], "values": {"mean_charges_e": {"Nb": 0.73, "W": -0.2, "Mo": 0.06}, "charges_of_unlike_sites_e": {"W1": -0.07, "W2": -0.39, "W3": -0.07}, "mean_basin_volumes_Å3": {"Nb": 13.9, "W": 17.1, "Mo": 15.1}}, "structure": {"cell": {"a": 3.171, "c": 15.888}, "sites": [["Nb", "1a", 0, 0, 0], ["W", "1d", 0.5, 0.5, 0.5], ["W", "2h", 0.5, 0.5, 0.104], ["W", "2h", 0.5, 0.5, 0.302], ["Mo", "2g", 0, 0, 0.2021], ["Mo", "2g", 0, 0, 0.4007]], "relaxed_in": "r²SCAN", "starting_structure": "a calculated one from the Alexandria database"}, "ground_state": {"method": "r²SCAN", "program": "our DFT code", "energy_above_hull_meV_per_atom": 25, "magnetic_order": "none"}, "run_times": {"this_property": ["Our DFT code, r²SCAN single point with Bader charges (10 atoms, 576 k-points): 39 s on 4 vCPUs (AMD EPYC)."]}}